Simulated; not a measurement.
{"property": "hyperfine couplings of a paramagnetic defect, as ESR and ENDOR would see them", "host": "θ-Al₂O₃", "formula": "Al2O3", "defect": "Mg on a site of Al next to an interstitial H", "symbol": "Mg_Al–H_i", "charge": -1, "spin_S": "1/2", "lies_on": "site 2 of Al's 2 kinds (6 O at a mean 1.93 Å in the crystal)", "method": "Every coupling is calculated by DFT, and not measured, in the plane-wave PAW program VASP 6.6.1 (a patched build), with the tensors as in Szász, Hornos, Marsman and Gali (Phys. Rev. B 88, 075202). Each is under its method's name: the screened hybrid HSE06; DD-PBE0, an unscreened hybrid with a share of 1/ε∞ = 0.332 of exact exchange (with ε∞ from r²SCAN in our DFT code); the meta-GGA r²SCAN; or the GGA PBEsol. With less exact exchange a trapped carrier tends to spread further. The cell has 190 sites, on r²SCAN's lattice from our DFT code, with the Γ point alone, a cutoff of 405 eV and the PAW files Al_GW, H, Mg_pv and O. The starting structure and the spin came from an earlier search over sites, shapes and spins, in r²SCAN and HSE06 in our DFT code. HSE06 relaxed it at that spin, aiming at forces under 0.05 eV/Å. Each method was then made self-consistent at that one structure and spin, from HSE06's orbitals. The contact term includes VASP's perturbative term for the core's polarisation at O, which VASP finds with a GGA's potential in every method. It leaves out the frozen core's polarisation at Al and Mg. The calculation is scalar-relativistic, with no spin–orbit coupling, and so has no g shift and no orbital term. It has no vibrations either. Nuclear spins, moments and abundances are from EasySpin's table, after Stone (IAEA INDC(NDS)-0658 and 0650).", "lab_check": "For nuclei other than transition-metal guests' own, the method passed its check against 73 measured couplings of 45 centres: HSE06's median error in a coupling's size was 7%, with 65 within 30%. DD-PBE0's was 7%, r²SCAN's 10% and PBEsol's 19%. HSE06's median error in 16 measured quadrupole couplings' sizes was 8%, and 58 of 71 centres had the point group of their source's model. Signs weren't checked, and many of the measured values were read from abstracts or from others' tables. Another 8 measured centres have no finished calculation.", "known_error": "In tests in HSE06 on a few centres, the largest coupling of the atom with the most spin changed by up to 7% in a cell twice as large (5 centres, in SiC, AlN, Si₃N₄ and HfO₂), by up to 3% with a higher cutoff and finer grids (9 centres), and by under 1% when relaxed further (10). In the first two of those tests, weaker couplings changed by up to 11% and 6%. All of those were at the Γ point. For five more centres in smaller cells of InGaZnO₄, In₂O₃ and ZnO, three of them at a mean-value point, the higher cutoff and finer grids changed none by over 4%. In narrower gaps the spin reaches further, and the errors are larger: for Se⁺ in Si, in PBEsol, 512 sites on a mesh changed the nearest Si's coupling by about 20%, and a weaker one by over a factor of two. Each PAW file was tested on a few small radicals or free ions, against all-electron X2C in PySCF in the same functional, with the coupling's operator by our own code. Each isotope below has VASP's error in a for the worst test with s-like spin, and for the worst with pure p or d spin, whose a comes from polarisation alone, where there was such a test. Those errors are percentages of the all-electron HSE06 value, and a positive one lies on the side away from zero. With p or d spin, much of r²SCAN's and PBEsol's difference from HSE06 in a is this error in the core's treatment, so b and the atoms' spins compare the functionals more fairly. The field gradients weren't tested in that way. Quadrupole couplings of B, Zn, Ga, Ge and In may be somewhat off. Searching 61 defects again, with three times the random moves, found a lower state at 7 of their 183 stable charges (4%).", "definitions": "Couplings are for H = S·A·I, with the state's whole spin S, and include the sign of the isotope's magnetic moment. The isotropic part a is the contact term. The axial part b is half of the dipolar principal value of largest size, so an axial tensor has a + 2b along its axis and a − b across it. At g = 2, 28.0 MHz splits a line by 1 mT. Vzz is the electric field gradient's principal value of largest size, and η is |Vxx − Vyy|/|Vzz|. In the methods other than HSE06, b and Vzz are from the principal values whose axes lie nearest to HSE06's. An atom's spin is the net spin, in electrons, of all the space that is nearer to it than to any other atom, so a vacancy's is shared among its neighbours. The parts by angular momentum are those within its PAW sphere, which misses much of a diffuse orbital and can take in some of a neighbour's. Places are in Å from the defect's middle. They and the axes are in the Cartesian frame of the primitive cell below. A small v is a vacancy.", "notes": ["In the search this charge was never the lowest, at any Fermi level in the gap, so it would be seen only out of equilibrium, as after light or irradiation.", "The quadrupole coupling of Al may be somewhat too small, through its PAW file."], "structure_in_HSE06": {"in_words": "One Mg lies on a 6-fold site of Al, with 6 O at 1.97 to 2.12 Å and 1 H at 2.52 Å. One H lies between the sites, with 1 O at 1.43 Å. Those two atoms are 2.52 Å apart.", "atoms_as_element_x_y_z_spin": ["Mg 0.87 0.74 -0.53 0.00", "H -0.87 -0.74 0.53 0.50", "O 0.53 -0.88 0.70 0.22", "O 2.80 0.71 -0.14 0.00", "Al -2.24 0.65 0.11 0.04", "Al -2.26 -2.14 0.13 0.03", "O 0.47 2.29 0.68 0.00", "O -1.07 0.73 -1.24 0.03", "O 0.99 2.28 -1.93 0.00", "O 0.99 -0.86 -1.92 0.00", "O -1.93 0.73 1.86 0.04", "O -1.93 -2.22 1.87 0.03", "O -0.99 -2.25 -1.16 0.02", "O -3.29 -0.75 -0.19 0.04", "Al 0.87 -2.23 -0.55 0.00"]}, "spin_on_all_atoms_by_element": {"HSE06": {"Al": 0.1, "H": 0.5, "Mg": 0.0, "O": 0.41}, "DD-PBE0": {"Al": 0.09, "H": 0.51, "Mg": 0.0, "O": 0.4}, "r²SCAN": {"Al": 0.09, "H": 0.5, "Mg": 0.0, "O": 0.41}, "PBEsol": {"Al": 0.11, "H": 0.46, "Mg": 0.0, "O": 0.42}}, "isotopes": {"¹H": {"I": "1/2", "γ/2π_MHz/T": 42.577, "natural_abundance_percent": 99.9885, "tests_on_radicals": {"with s-like spin": {"all_electron_a_in_HSE06_MHz": 1440, "VASP's_error_percent": {"HSE06": 0, "r²SCAN": 1, "PBEsol": 0}}}}, "²⁵Mg": {"I": "5/2", "γ/2π_MHz/T": -2.608, "Q_barn": 0.199, "natural_abundance_percent": 10.0, "tests_on_radicals": {"with s-like spin": {"all_electron_a_in_HSE06_MHz": -177, "VASP's_error_percent": {"HSE06": 0, "r²SCAN": -6, "PBEsol": 0}}, "VASP's_error_in_b_in_HSE06_percent": 1}}, "¹⁷O": {"I": "5/2", "γ/2π_MHz/T": -5.774, "Q_barn": -0.0256, "natural_abundance_percent": 0.038, "tests_on_radicals": {"with s-like spin": {"all_electron_a_in_HSE06_MHz": -275, "VASP's_error_percent": {"HSE06": 3, "r²SCAN": 15, "PBEsol": 6}}, "with pure p spin": {"all_electron_a_in_HSE06_MHz": -58.8, "VASP's_error_percent": {"HSE06": 5, "r²SCAN": 69, "PBEsol": 19}}, "VASP's_error_in_b_in_HSE06_percent": 2}}, "²⁷Al": {"I": "5/2", "γ/2π_MHz/T": 11.103, "Q_barn": 0.1466, "natural_abundance_percent": 100.0, "tests_on_radicals": {"with s-like spin": {"all_electron_a_in_HSE06_MHz": 640, "VASP's_error_percent": {"HSE06": -1, "r²SCAN": -5, "PBEsol": 0}}, "with pure p spin": {"all_electron_a_in_HSE06_MHz": -118, "VASP's_error_percent": {"HSE06": 4, "r²SCAN": 11, "PBEsol": -4}}, "VASP's_error_in_b_in_HSE06_percent": 0}}}, "about_the_shells": "No symmetry was imposed on the runs. The approximate point group has those of the crystal's operations that keep the nearby atoms within 0.07 Å (0.2 Å in a flexible network, if its bonds match), and the main spins and their couplings within 15%, in HSE06 or on a mesh if one was run. Spins and tensors are averaged over it, since the supercell and its k-point often have less symmetry than the defect. Where they split like nuclei by more than that, the group found is too low. A shell is the nuclei of one element that lie about as far from the defect's middle and whose principal values match within about 5% of the largest, by symmetry or by chance. Its values are their mean, and its place, neighbours and axis are those of one of them. Only the defect's own atoms, those with the most spin and the most strongly coupled are given, and none that lies nearly as close to the defect's image in the next cell. The values are for one frozen structure, whose spin can be gathered on fewer atoms than ESR finds. A real centre that hops or tunnels between like distortions shows their average, and one on another of the host's sites may differ.", "approximate_point_group": "C1", "shells": [{"nucleus": "¹H", "count": 1, "role": "the defect's own and the one with the most spin in HSE06", "place_Å": "-0.87 -0.74 0.53", "neighbours": "1 O at 1.43 Å", "spin_on_each_atom": {"HSE06": 0.499, "DD-PBE0": 0.505, "r²SCAN": 0.496, "PBEsol": 0.465}, "spin_in_its_sphere_in_HSE06": {"s": 0.202, "p": 0.011}, "isotropic_a_MHz": {"HSE06": 777, "DD-PBE0": 789, "r²SCAN": 809, "PBEsol": 700}, "axial_b_MHz": {"HSE06": 12.2, "DD-PBE0": 12.4, "r²SCAN": 12.5, "PBEsol": 11.6}, "principal_values_in_HSE06_MHz": [802, 771, 758], "axis_of_b_in_HSE06": "0.96 -0.04 0.29"}, {"nucleus": "²⁵Mg", "count": 1, "role": "the defect's own", "place_Å": "0.87 0.74 -0.53", "from_the_nearest_atom_with_the_most_spin_Å": 2.52, "neighbours": "6 O at 1.97 to 2.12 Å", "spin_on_each_atom": {"HSE06": -0.002, "DD-PBE0": -0.002, "r²SCAN": -0.002, "PBEsol": -0.001}, "isotropic_a_MHz": {"HSE06": 0.88, "DD-PBE0": 0.9, "r²SCAN": 0.86, "PBEsol": 0.84}, "axial_b_MHz": {"HSE06": -0.15, "DD-PBE0": -0.15, "r²SCAN": -0.14, "PBEsol": -0.14}, "principal_values_in_HSE06_MHz": [1.1, 0.97, 0.59], "axis_of_b_in_HSE06": "0.65 0.64 -0.42", "quadrupole_coupling_eQVzz/h_MHz": {"HSE06": 5.57, "DD-PBE0": 5.54, "r²SCAN": 5.56, "PBEsol": 5.19}, "η_in_HSE06": 0.56}, {"nucleus": "¹⁷O", "count": 1, "place_Å": "0.53 -0.88 0.70", "from_the_nearest_atom_with_the_most_spin_Å": 1.43, "neighbours": "1 H at 1.43 Å, 2 Al at 1.75 to 1.87 Å and 1 Mg at 2.06 Å", "spin_on_each_atom": {"HSE06": 0.217, "DD-PBE0": 0.218, "r²SCAN": 0.218, "PBEsol": 0.205}, "spin_in_its_sphere_in_HSE06": {"s": 0.02, "p": 0.169}, "isotropic_a_MHz": {"HSE06": -174, "DD-PBE0": -180, "r²SCAN": -181, "PBEsol": -154}, "core's_part_of_a_in_HSE06_MHz": 27.3, "axial_b_MHz": {"HSE06": -35.0, "DD-PBE0": -35.4, "r²SCAN": -35.3, "PBEsol": -32.2}, "principal_values_in_HSE06_MHz": [-244, -139, -139], "axis_of_b_in_HSE06": "0.99 -0.12 0.09", "quadrupole_coupling_eQVzz/h_MHz": {"HSE06": 2.58, "DD-PBE0": 2.57, "r²SCAN": 2.52, "PBEsol": 2.48}, "η_in_HSE06": 0.36}, {"nucleus": "¹⁷O", "count": 1, "place_Å": "-1.93 0.73 1.86", "from_the_nearest_atom_with_the_most_spin_Å": 2.25, "neighbours": "3 Al at 1.78 to 1.87 Å", "spin_on_each_atom": {"HSE06": 0.038, "DD-PBE0": 0.038, "r²SCAN": 0.039, "PBEsol": 0.042}, "spin_in_its_sphere_in_HSE06": {"s": 0.005, "p": 0.03}, "isotropic_a_MHz": {"HSE06": -41.5, "DD-PBE0": -42.0, "r²SCAN": -43.6, "PBEsol": -41.4}, "core's_part_of_a_in_HSE06_MHz": 4.56, "axial_b_MHz": {"HSE06": -6.63, "DD-PBE0": -6.6, "r²SCAN": -6.91, "PBEsol": -6.82}, "principal_values_in_HSE06_MHz": [-54.8, -34.9, -34.8], "axis_of_b_in_HSE06": "-0.43 0.60 0.67", "quadrupole_coupling_eQVzz/h_MHz": {"HSE06": 3.0, "DD-PBE0": 3.01, "r²SCAN": 2.83, "PBEsol": 2.76}, "η_in_HSE06": 0.13}, {"nucleus": "¹⁷O", "count": 1, "place_Å": "-3.29 -0.75 -0.19", "from_the_nearest_atom_with_the_most_spin_Å": 2.52, "neighbours": "3 Al at 1.76 to 1.82 Å", "spin_on_each_atom": {"HSE06": 0.042, "DD-PBE0": 0.041, "r²SCAN": 0.043, "PBEsol": 0.044}, "spin_in_its_sphere_in_HSE06": {"s": 0.004, "p": 0.03}, "isotropic_a_MHz": {"HSE06": -39.0, "DD-PBE0": -39.2, "r²SCAN": -42.0, "PBEsol": -40.1}, "core's_part_of_a_in_HSE06_MHz": 4.73, "axial_b_MHz": {"HSE06": -6.82, "DD-PBE0": -6.81, "r²SCAN": -7.11, "PBEsol": -6.87}, "principal_values_in_HSE06_MHz": [-52.6, -32.2, -32.1], "axis_of_b_in_HSE06": "0.96 0.01 0.30", "quadrupole_coupling_eQVzz/h_MHz": {"HSE06": 3.52, "DD-PBE0": 3.53, "r²SCAN": 3.38, "PBEsol": 3.3}, "η_in_HSE06": 0.3}, {"nucleus": "¹⁷O", "count": 1, "place_Å": "-1.93 -2.22 1.87", "from_the_nearest_atom_with_the_most_spin_Å": 2.26, "neighbours": "3 Al at 1.77 to 1.87 Å", "spin_on_each_atom": {"HSE06": 0.032, "DD-PBE0": 0.031, "r²SCAN": 0.032, "PBEsol": 0.035}, "spin_in_its_sphere_in_HSE06": {"s": 0.004, "p": 0.025}, "isotropic_a_MHz": {"HSE06": -33.5, "DD-PBE0": -33.8, "r²SCAN": -35.3, "PBEsol": -33.7}, "core's_part_of_a_in_HSE06_MHz": 3.77, "axial_b_MHz": {"HSE06": -5.57, "DD-PBE0": -5.54, "r²SCAN": -5.82, "PBEsol": -5.74}, "principal_values_in_HSE06_MHz": [-44.6, -27.9, -27.9], "axis_of_b_in_HSE06": "-0.40 -0.63 0.67", "quadrupole_coupling_eQVzz/h_MHz": {"HSE06": 3.06, "DD-PBE0": 3.07, "r²SCAN": 2.89, "PBEsol": 2.83}, "η_in_HSE06": 0.12}, {"nucleus": "¹⁷O", "count": 1, "place_Å": "-1.07 0.73 -1.24", "from_the_nearest_atom_with_the_most_spin_Å": 2.3, "neighbours": "3 Al at 1.79 to 1.95 Å and 1 Mg at 2.07 Å", "spin_on_each_atom": {"HSE06": 0.032, "DD-PBE0": 0.031, "r²SCAN": 0.032, "PBEsol": 0.035}, "spin_in_its_sphere_in_HSE06": {"s": 0.004, "p": 0.024}, "isotropic_a_MHz": {"HSE06": -30.4, "DD-PBE0": -30.8, "r²SCAN": -32.2, "PBEsol": -30.7}, "core's_part_of_a_in_HSE06_MHz": 3.78, "axial_b_MHz": {"HSE06": -5.5, "DD-PBE0": -5.48, "r²SCAN": -5.74, "PBEsol": -5.63}, "principal_values_in_HSE06_MHz": [-41.4, -25.0, -24.9], "axis_of_b_in_HSE06": "-0.05 -0.60 0.80", "quadrupole_coupling_eQVzz/h_MHz": {"HSE06": 2.37, "DD-PBE0": 2.37, "r²SCAN": 2.29, "PBEsol": 2.23}, "η_in_HSE06": 0.34}, {"nucleus": "²⁷Al", "count": 1, "place_Å": "-2.24 0.65 0.11", "from_the_nearest_atom_with_the_most_spin_Å": 1.99, "neighbours": "4 O at 1.77 to 1.79 Å and 1 H at 1.99 Å", "spin_on_each_atom": {"HSE06": 0.036, "DD-PBE0": 0.036, "r²SCAN": 0.034, "PBEsol": 0.039}, "spin_in_its_sphere_in_HSE06": {"s": 0.003, "p": 0.014, "d": 0.014}, "isotropic_a_MHz": {"HSE06": 19.6, "DD-PBE0": 17.7, "r²SCAN": 19.8, "PBEsol": 34.6}, "axial_b_MHz": {"HSE06": 8.49, "DD-PBE0": 8.51, "r²SCAN": 8.25, "PBEsol": 8.47}, "principal_values_in_HSE06_MHz": [36.5, 11.1, 11.0], "axis_of_b_in_HSE06": "-0.65 0.74 -0.18", "quadrupole_coupling_eQVzz/h_MHz": {"HSE06": 5.03, "DD-PBE0": 5.08, "r²SCAN": 4.81, "PBEsol": 4.86}, "η_in_HSE06": 0.98}], "agreement_between_methods": {"about": "Each is against HSE06. The overlap is 1 − Σ|s − s′|/Σ(|s| + |s′|) over all atoms, and is 1 where their spins are the same. The counts and the mean are over the shells above that have a principal value of 5 MHz or more in HSE06, and the mean is of the changes' sizes, in the principal value whose axis lies nearest to that of HSE06's largest.", "DD-PBE0": {"overlap_of_the_atoms'_spins": 0.99, "shells_with_the_same_sign_of_a": "7 of 7", "same_strongest_shell": true, "mean_change_in_the_largest_principal_value_percent": 2}, "r²SCAN": {"overlap_of_the_atoms'_spins": 0.99, "shells_with_the_same_sign_of_a": "7 of 7", "same_strongest_shell": true, "mean_change_in_the_largest_principal_value_percent": 4}, "PBEsol": {"overlap_of_the_atoms'_spins": 0.96, "shells_with_the_same_sign_of_a": "7 of 7", "same_strongest_shell": true, "mean_change_in_the_largest_principal_value_percent": 9}}, "host_crystal": {"space_group": "C2/m", "primitive_cell_Å": ["0.0000 2.9100 0.0000", "-1.3533 0.0000 5.4554", "5.9045 -1.4550 -0.0128"], "supercell_matrix": [[4, -1, 0], [1, -1, -2], [3, 2, 1]], "nearest_image_Å": 12.9}, "run_times": ["a rough start in PBEsol or PBEsol+U, an HSE06 relaxation, and the couplings in HSE06 and then in the three other methods, in VASP (191 atoms): 7,342 s on 16 vCPUs (AMD EPYC)."]}